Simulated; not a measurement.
{"formula": "C3H7N9O", "space_group": "P2_1/c", "property": "spin–orbit splittings at the band edges", "method": {"name": "r²SCAN with spin–orbit coupling", "program": "dft", "known_error": "In our tests on 11 semiconductors with no atom heavier than tellurium, r²SCAN's split-off energies were typically 5% under the measured ones (in Carrier and Wei, arXiv:cond-mat/0403409), while its gaps are usually too narrow, and its spin splittings have had only one test against measurement (Sakano et al., arXiv:1205.3005)."}, "notes": ["The bands, and so the gap, were made self-consistent with spin–orbit coupling, with no atom moved.", "The crystal has an inversion, which with time reversal keeps every level twofold, so no band's spins are split.", "Coordinates of k are in the reciprocal axes of the conventional cell.", "The remaining notes are on the crystal's structure and ground state.", "In a crystal of molecules, the gap in r²SCAN+rVV10 was typically 35 to 45% narrower than by G₀W₀ in our tests."], "structure": {"cell": {"a": 3.522, "b": 13.552, "c": 15.13, "beta": 89.61}, "sites": [["C", "4e", 0.0601, 0.1282, 0.2471], ["C", "4e", 0.213, 0.1673, 0.3273], ["C", "4e", 0.3829, 0.2217, 0.919], ["H", "4e", 0.171, 0.5177, 0.9159], ["H", "4e", 0.1859, 0.6308, 0.958], ["H", "4e", 0.3114, 0.6918, 0.819], ["H", "4e", 0.3197, 0.5724, 0.7818], ["H", "4e", 0.3074, 0.0738, 0.9191], ["H", "4e", 0.3417, 0.1108, 0.6424], ["H", "4e", 0.4474, 0.6263, 0.4882], ["O", "4e", 0.2139, 0.2325, 0.8386], ["N", "4e", 0.0665, 0.0327, 0.2245], ["N", "4e", 0.1086, 0.5903, 0.9034], ["N", "4e", 0.096, 0.5304, 0.3548], ["N", "4e", 0.1018, 0.6836, 0.3154], ["N", "4e", 0.1966, 0.6195, 0.3783], ["N", "4e", 0.3659, 0.1216, 0.3929], ["N", "4e", 0.3755, 0.6188, 0.8349], ["N", "4e", 0.4354, 0.1322, 0.9502], ["N", "4e", 0.4797, 0.1925, 0.4533]], "relaxed_in": "r²SCAN+rVV10", "starting_structure": "a measured one from the Crystallography Open Database"}, "values": {"r²SCAN_gap_without_the_coupling_eV": 3.27, "r²SCAN_gap_with_the_coupling_eV": 3.27, "valence_top_at": "near k = (0.22, 0, 0)", "conduction_bottom_at": "Γ", "valence_spin_splitting_meV": 0, "valence_spin_splitting_coefficient_α_eV_Å": 0, "conduction_spin_splitting_meV": 0, "conduction_spin_splitting_coefficient_α_eV_Å": 0}, "ground_state": {"method": "r²SCAN+rVV10", "program": "dft", "energy_above_hull_meV_per_atom": 257, "magnetic_order": "none"}, "notes_on_the_results": {"notes": ["Without the coupling, neither edge is a threefold level that lies clear of the other bands, so no split-off energy is given.", "The remaining notes are on the crystal's structure and ground state.", "Its volume ends 9% smaller than in the measured structure from which it began. The calculation leaves out thermal and zero-point expansion."]}, "run_times": {"this_property": ["r²SCAN single point, 2 runs (80 atoms): 13 s (20 k-points) and 25 s (56 k-points) on 16 vCPUs (Intel Xeon).", "r²SCAN single point with band energies, 2 runs (80 atoms, 20 k-points): 19 s (bands at 15 k-points) and 31 s (bands at 40 k-points) on 16 vCPUs (Intel Xeon).", "r²SCAN+SOC single point with band energies (80 atoms, 20 k-points, with a search for the band edges over many further k-points): 45 s on 16 vCPUs (Intel Xeon).", "Together these used 35 vCPU-minutes."]}}